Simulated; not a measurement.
{"material": "A free film of rock salt (Fm-3m) AlN with (100) faces, 8 layers of cations thick, at its crystal's own lattice, bare", "series": ["A free film of AlN, about 1.5 nm thick, at its crystal's own lattice, bare. What changes is the phase and its face.", "A free film of a compound in the phase rock salt (Fm-3m) with (100) faces, 8 layers of cations thick, at its crystal's own lattice, bare. What changes is the compound.", "A free film of rock salt (Fm-3m) AlN with (100) faces, at its crystal's own lattice, bare. What changes is the thickness."], "method": "Plane-wave PAW DFT in VASP 6.6.1, with static nuclei and a 600 eV cutoff, on a neutral periodic film of Al8N8 with 14 Å of vacuum and a dipole correction. It was cut from the crystal's r²SCAN+rVV10 structure (indexed on a cell of 4.030, 4.030 and 4.030 Å at 90.0°, 90.0° and 90.0°), with a face of 2.850 × 2.850 Å at 90.0°. Energies are on a 3×5 k-mesh that is shifted off Γ. Levels are on a 6×6 one with Γ, which can miss a band's edge, and so are HSE06's energies, as differences from r²SCAN+rVV10's. One-shot HSE06 is HSE06's energy and levels on r²SCAN+rVV10's orbitals, without self-consistency. There is no vibrational energy, substrate or electrode. The learned potential PET-MAD, with an electrostatic term of ours, relaxed 81 arrangements of a face on 1 cut between the layers of cations, with the inside held, and then 10 whole films. With its steps, r²SCAN+rVV10 relaxed 1 structure. No larger cell was searched, and no other phase unless the film fell into it. Every atom was free, with no symmetry. The other functionals' values are single points on that structure and on its crystal's. By our own marks, a film keeps its phase if at most a twentieth of its middle layers' bonds break, as few are new, and as vectors they lie within 0.35 Å of the crystal's on average. A bond that moves by over 1.2 Å counts as broken.", "known_errors": ["r²SCAN+rVV10's bare surface energies, as means over Wulff shapes, against 17 measured on oxides, nearly all by calorimetry on powders: 28% off on average (our mark is 25%), and 7 are too large in size; the changes between them are 79% off (mark 50%), and 37 of 49 go the right way. This missed our marks. The measurements disagree too: monoclinic ZrO2 has 3.45 J/m² by its heat of solution (Radha et al., 2009), and 1.93 by that of adsorbing water (Drazin and Castro, 2015).", "r²SCAN+rVV10's shifts of the outer atoms, against 18 from diffraction on TiO2, Al2O3, MgO and ZnO: 64% off on average (our mark is 40%), and 12 are too large in size; 16 of 18 have the right sign. This missed our marks.", "The crystals' ionisation energies in HSE06, one-shot or self-consistent, against 9 from photoemission on oxides and GaN: 7% off on average (our mark is 10%), and 3 are too large in size; the changes between them are 71% off (mark 50%), and 24 of 27 go the right way. This missed our marks.", "A search with twice the effort, from another seed, found a lower form, by over 0.02 J/m², in 0 of 40 bare films that keep their phase. The largest gain was 0.00 J/m², or 0% of their mean surface energy.", "The records give the forms so found, but a film with no such start may have missed as much.", "In PBEsol, Quantum ESPRESSO's energies for each area differ from VASP's by 1.1% on average, in 82 of our bare films.", "On average over the 39 of our bare AlN films that had both, one-shot HSE06 differs from self-consistent HSE06 by 0.2% in the energy for each area, +0.12 eV (+1.9%) in the ionisation energy and +0.01 eV (+0.3%) in the gap."], "thickness_at_the_crystal's_density_nm": 1.61, "r²SCAN+rVV10_phase": "Of the 36 bonds that its middle has as cut, it has broken 0, and it has made 0 new. As vectors they lie 0.01 Å from the crystal's. The coordination there is 6.0. So it keeps its phase.", "energies": {"about": "The film's energy over that of its crystal, for the area of its two faces, so it's their mean.", "surface_energy_J_per_m2": {"r²SCAN+rVV10": 1.813, "r²SCAN": 1.54, "PBEsol": 1.512, "LDA": 1.708, "one-shot HSE06": 1.488, "HSE06": 1.488, "spread_as_percent_of_the_main_value": 18}, "the_compound's_usual_phase": "wurtzite (P6₃mc)", "the_film's_energy_over_that_phase's_crystal_meV_per_cation": {"r²SCAN+rVV10": 518.9, "r²SCAN": 526.1, "PBEsol": 398.8, "LDA": 404.5, "one-shot HSE06": 502.9, "HSE06": 501.8}, "its_own_crystal's_part_of_that_meV_per_cation": {"r²SCAN+rVV10": 289.1, "r²SCAN": 331.0, "PBEsol": 207.2, "LDA": 188.1, "one-shot HSE06": 314.4, "HSE06": 313.3}}, "r²SCAN+rVV10_stress": {"about": "The film's stress beyond its crystal's, as the mean of its two faces. It's positive where a face would shrink, and x is along the cell's first axis.", "surface_stress_N_per_m": {"xx": 6.13, "yy": 6.13, "xy": 0.0}}, "levels_eV": {"the_top's_vacuum_over_the_bottom's": {"r²SCAN+rVV10": 0.0, "r²SCAN": 0.0, "PBEsol": 0.0, "LDA": 0.0, "HSE06": 0.0}, "about_the_edges": "Against the vacuum beside each face. The film's own edges are its last filled and first empty levels, wherever in the film they lie. The crystal's edges are those of the bulk, placed by the mean potential at the middle layers' cations, so they leave out surface states and confinement.", "the_film's_own_edges": {"r²SCAN+rVV10": {"top": {"ionisation_energy": 4.91, "electron_affinity": 1.12}, "bottom": {"ionisation_energy": 4.91, "electron_affinity": 1.12}, "gap": 3.79}, "one-shot HSE06": {"top": {"ionisation_energy": 5.47, "electron_affinity": 1.05}, "bottom": {"ionisation_energy": 5.47, "electron_affinity": 1.05}, "gap": 4.42}, "HSE06": {"top": {"ionisation_energy": 5.33, "electron_affinity": 0.99}, "bottom": {"ionisation_energy": 5.33, "electron_affinity": 0.99}, "gap": 4.34}}, "the_crystal's_edges": {"r²SCAN+rVV10": {"top": {"ionisation_energy": 4.84, "electron_affinity": -0.72}, "bottom": {"ionisation_energy": 4.84, "electron_affinity": -0.72}, "gap": 5.56}, "one-shot HSE06": {"top": {"ionisation_energy": 5.39, "electron_affinity": -0.59}, "bottom": {"ionisation_energy": 5.4, "electron_affinity": -0.59}, "gap": 5.98}, "HSE06": {"top": {"ionisation_energy": 5.25, "electron_affinity": -0.82}, "bottom": {"ionisation_energy": 5.25, "electron_affinity": -0.82}, "gap": 6.07}}}, "r²SCAN+rVV10_structure": {"about": "Coordinations are Hoppe's effective ones, with their weighted bond lengths. An anion's charge is Bader's, with its hydrogens'. A face's anions are those down to 1.2 Å under its outer layer of cations.", "space_group_within_0.05_A": "P4/nmm", "its_cut_leaves_two_like_faces": true, "the_crystal": {"coordination": 6.0, "bond_A": 2.015, "bader_charge_e": 2.47, "anions": ["1 N on 6 cations at 2.01 Å, -2.47 e"]}, "layers_of_cations_from_the_top": {"coordination": [5.0, 6.0, 6.0, 6.0, 6.0, 6.0, 6.0, 5.0], "bond_A": [2.011, 2.021, 2.014, 2.015, 2.015, 2.014, 2.021, 2.011], "bader_charge_e": [2.44, 2.47, 2.47, 2.47, 2.47, 2.47, 2.47, 2.44]}, "spacings_between_them_A": [1.98, 2.022, 2.013, 2.014, 2.013, 2.022, 1.98], "their_changes_from_the_crystal's_percent": [-1.7, 0.4, -0.1, 0.0, -0.1, 0.4, -1.7], "each_face's_anions_and_any_foreign_ones_inside": {"top": ["1 N on 5 cations at 2.02 Å, -2.43 e"], "bottom": ["1 N on 5 cations at 2.02 Å, -2.43 e"]}, "cell_A": [[2.85, 0.0, 0.0], [0.0, 2.85, 0.0], [0.0, 0.0, 28.2]], "fractional_positions": {"N": "0.4988 0.4882 0.7515; 0.9988 0.9883 0.6784; 0.4989 0.4883 0.6072; 0.9989 0.9883 0.5357; 0.4989 0.4883 0.4643; 0.9989 0.9883 0.3928; 0.4989 0.4883 0.3216; 0.9989 0.9884 0.2485", "Al": "0.9988 0.9882 0.7490; 0.4988 0.4882 0.6788; 0.9988 0.9882 0.6071; 0.4989 0.4882 0.5357; 0.9989 0.9882 0.4643; 0.4989 0.4883 0.3929; 0.9989 0.9883 0.3212; 0.4989 0.4883 0.2510"}}, "run_times": ["a crystal's r²SCAN+rVV10 relaxation in VASP, with steps from PET-MAD, 2 runs (2 to 4 atoms): 84 to 162 s each on 8 vCPUs (AMD EPYC).", "a search of the faces with the learned potential PET-MAD, 2 runs (16 atoms): 121 to 181 s each on 16 vCPUs (AMD EPYC).", "a film's r²SCAN+rVV10 relaxation in VASP, with steps from PET-MAD (16 atoms): 259 s on 8 vCPUs (AMD EPYC).", "a film's single points in VASP, in r²SCAN+rVV10, r²SCAN, PBEsol and the LDA, with Bader's charges by critic2 (16 atoms): 239 s on 8 vCPUs (AMD EPYC).", "a film's one-shot HSE06 single point in VASP, after one in r²SCAN+rVV10 (16 atoms): 160 s on 16 vCPUs (AMD EPYC).", "a film's HSE06 single point in VASP, after one in r²SCAN+rVV10 (16 atoms): 544 s on 32 vCPUs (Intel Xeon).", "a crystal's single points in VASP, in r²SCAN+rVV10, r²SCAN, PBEsol and the LDA, with Bader's charges by critic2, 3 runs (2 to 4 atoms): 86 to 229 s each on 8 vCPUs (AMD EPYC).", "a crystal's one-shot HSE06 single point in VASP, after one in r²SCAN+rVV10, 3 runs (2 to 4 atoms): 55 to 73 s each on 8 vCPUs (AMD EPYC).", "a crystal's HSE06 single point in VASP, after one in r²SCAN+rVV10, 3 runs (2 to 4 atoms): 232 to 367 s each on 16 vCPUs (AMD EPYC)."]}